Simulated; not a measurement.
{"formula": "Ag", "space_group": "Fm-3m", "property": "dilute substitutional solute", "of": {"solute": "Bi"}, "method": {"name": "r²SCAN supercell, relaxed in a fixed cell and corrected for its strain", "program": "dft", "known_error": "In pure non-magnetic metals, plain r²SCAN missed 22 measured heats of solution by 0.13 eV on average and up to 0.5, 32 changes of volume by 0.6 Å³ and up to 3.8, with transition metals' the worst, and 18 bindings with a vacancy by 0.07 eV and up to 0.2, and all three heats at saturation were 0.3 to 0.7 eV too high."}, "notes": ["One atom of Bi took the place of one of Ag in a supercell of 48 atoms that repeats every 10.1 Å, and the atoms were relaxed in the fixed cell.", "No site between the atoms was calculated. Each relaxation kept its starting symmetry, so a lower form with less would have been missed. Zero-point motion and the entropy of vibrations are left out."], "caution": "Some of these results are doubtful; see the notes after them.", "structure": {"cell": {"a": 4.105}, "sites": [["Ag", "4a", 0, 0, 0]], "relaxed_in": "r²SCAN", "starting_structure": "a measured one from the Crystallography Open Database"}, "values": {"replaces": "Ag", "heat_of_solution_from_its_element_eV": 0.53, "heat_of_solution_at_saturation_eV": 0.53, "change_of_volume_Å3_per_solute_atom": 12.9, "strongest_binding_with_a_neighbouring_vacancy_eV": 0.26}, "ground_state": {"method": "r²SCAN", "program": "dft", "energy_above_hull_meV_per_atom": 0, "magnetic_order": "none"}, "notes_on_the_results": {"notes": ["Its heat of solution is 0.53 eV, counted from rhombohedral Bi (space group R-3m). None of the compounds of Bi that were calculated would form first, so the heat at saturation is the same. The higher that is, the less dissolves.", "Relaxing moves the nearest atoms: 12 Ag by 0.09 Å outwards on average. By the cell's stress and the host's bulk modulus, each atom of Bi would swell the crystal by 12.9 Å³, or 74% of a mean atom's volume. For the fixed cell's strain, 0.04 eV has been taken off its energy there. For so large a misfit, larger cells changed the heats by up to 0.2 eV in our tests. No moment was put on the solute.", "Its binding energy with a vacancy of Ag at 2.90 Å is 0.26 eV, so they attract. There the Bi moves 0.21 Å towards the empty site. That is counted from the solute and the vacancy in cells of their own, with every cell corrected for its strain."]}, "run_times": {"this_property": ["Choice of a supercell: 3 s on 16 vCPUs (AMD EPYC).", "r²SCAN single point, 3 runs (1 atom, 8,640 k-points): 38 to 40 s each on 4 vCPUs (AMD EPYC), summing to 2.0 min.", "r²SCAN single point, 6 runs: from 77 s (47 atoms, 3×3×3 k-mesh, spin-polarised) to 5.1 min (47 atoms, 180 k-points) on 16 vCPUs (AMD EPYC), summing to 16 min.", "r²SCAN relaxation in a fixed cell, 6 runs (3×3×3 k-mesh): from 33 s (48 atoms, 3 steps) to 1.8 min (47 atoms, 5 steps) on 16 vCPUs (AMD EPYC), summing to 6.4 min.", "Together these used 6.1 vCPU-hours.", "Its runs, timed or not, include those on the perfect crystal, but not any shared ones behind its elements' energies and its competing phases."]}}